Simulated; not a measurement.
{"formula": "Ba2YTaO6", "space_group": "Fm-3m", "property": "point defect", "of": {"defect": "Y vacancy"}, "method": {"name": "HSE06 supercell at one k-point, with the atoms held where r²SCAN left them after a search in PBEsol, and corrected for its size", "program": "VASP 6.6.1, with our DFT code for the band gap and the permittivities, and pydefect 0.10.1 for the correction"}, "notes": ["At a charge of −1 or above, the vacancy's holes can bond the anions around it in many ways. So further starting structures brought those anions together, or moved one towards the empty site. The most promising new structures, if any, were also relaxed in r²SCAN, and count where it finds them clearly lower. A still lower one isn't ruled out.", "Only the nearest neighbours are listed, so longer bonds may be left out.", "In such a compound of Ta, HSE06's gap may be too wide as well as too narrow, and the levels' depths err with it.", "The remaining notes are on the crystal's structure and ground state.", "In a wide-gap oxide of Ti, V, Nb, Ta, Mo or W, the gap in r²SCAN is typically 0 to 15% below the measured edge of absorption, by our tests."], "caution": "Some of these results are doubtful; see the notes after them.", "structure": {"cell": {"a": 8.458}, "sites": [["Ba", "8c", 0.25, 0.25, 0.25], ["Y", "4a", 0, 0, 0], ["Ta", "4b", 0.5, 0.5, 0.5], ["O", "24e", 0.2643, 0, 0]], "relaxed_in": "r²SCAN", "starting_structure": "a calculated one from the Materials Project"}, "values": {"host_band_gap_eV": 4.96, "stable_charges": null, "transition_levels": [{"charges": "+3/+2", "above_valence_band_eV": 1.24, "below_conduction_band_eV": 3.72}, {"charges": "+2/-3", "above_valence_band_eV": null, "below_conduction_band_eV": null}]}, "ground_state": {"method": "r²SCAN", "program": "our DFT code", "energy_above_hull_meV_per_atom": 0, "magnetic_order": "none"}, "notes_on_the_results": {"notes": ["The perfect crystal gains by a distortion that a defect or a carrier set off in another calculation, so it is probably unstable at 0 K, and these numbers are for the undistorted form.", "Charges from +3 to −3 were calculated, in a supercell of 60 atoms whose images lie 10.4 Å apart. There, at one mean-value k-point, away from Γ, VASP relaxed 34 defect structures with PBEsol, and then, with r²SCAN, the best at each charge that the defect held. A relaxation stops, often at its first step in the second functional, once it is predicted to gain under 4 meV more in the first or 8 meV in the second, and that gain is counted. One that runs out of steps may have up to 50 meV left. The size correction (after Kumagai and Oba) uses a static permittivity of 44.", "VASP then ran HSE06 on eight of the defect's structures and on the perfect cell, with the atoms held. Those are the states that were stable in r²SCAN or might become so, and the hybrid hasn't tested any other charge. The valence-band top is the perfect cell's highest level, moved by r²SCAN's step from its k-point to the true top, and the gap of 5.0 eV is HSE06's by our DFT code. These values leave out spin–orbit coupling, which narrows the ground state's gap by 0.07 eV.", "The study in r²SCAN has these doubts. The closed shell at a charge of +1 came out unstable beside a stable open one, from whose structure it wasn't started. So a lower form or spin of it may have been missed, and its energy and levels aren't settled. With the Fermi level at the valence-band top, Ta on Y's site and a distant vacancy of Ta together cost 0.8 eV less, so there this vacancy may turn into such a pair. The hybrid ran only on its structures, so a level beside a charge of +1 isn't settled here either.", "As the Fermi level rises through the gap, the defect's charge seems to go from +3 to +2, then −3. (+3/+2) lies 1.24 eV above the valence-band top and 3.72 eV below the conduction-band bottom. (+2/−3) isn't settled, and came out 1.32 eV above the valence-band top and 3.65 eV below the conduction-band bottom. It takes more than one electron at once (negative U), and there the charge +1 lies 0.12 eV higher, 0 lies 0.18 eV higher, −1 lies 0.84 eV higher and −2 lies 0.47 eV higher.", "Counting from the valence-band top, the study from r²SCAN's energies, in the same gap, has (+3/+2) at 1.07 eV; (+2/−3) at 1.28 eV. Not all of that study's levels are settled.", "At a charge of −3, its 6 nearest O (at first 2.24 Å away) move about 0.1 Å outwards. At a charge of +2, with one unpaired electron and 93% of the atoms' spin on three O, one O atom nearby moves 1.8 Å towards the site, and then has 2 O at 1.36 Å. At a charge of +3, one O atom nearby moves 2.3 Å, into the empty site, and then has 2 O at 1.42 to 1.51 Å, while one other O atom moves 1.7 Å, and 4 atoms have between them formed 3 O–O bonds of 1.42 to 1.51 Å.", "At a charge of 0, HSE06 leaves a force of 1.8 eV/Å, net of any in the perfect cell, on an atom of a localised state that misses being stable by 0.18 eV, so that state might gain up to some tenths of an eV by relaxing.", "Another form of this crystal is 1 meV per atom lower, so this one may be unstable to a distortion that this supercell can't hold."], "on_the_method": {"known_error": "This sort of defect wasn't checked systematically, but donors' levels deeper than 0.1 eV were 0.3 eV from measured ones on average, and anion vacancies' 0.5 eV."}}, "run_times": {"this_property": ["Our DFT code, HSE06 single point (10 atoms, 4×4×4 k-mesh): 15 s on 16 vCPUs (AMD EPYC).", "Our DFT code, r²SCAN single point with band energies (10 atoms, 5×5×5 k-mesh, bands at 4 k-points): 6 s on 4 vCPUs (AMD EPYC).", "Our DFT code, r²SCAN DFPT Γ-point phonons, permittivity and Born charges with their ground state (10 atoms, 4×4×4 k-mesh, further k-points of its own for the field's response): 40 s on 4 vCPUs (Intel Xeon).", "pydefect, finite-size charge corrections, 48 runs: 2 to 4 s each on 4 vCPUs (AMD EPYC), summing to 1.9 min.", "Its runs, timed or not, include those on the perfect crystal, and the semilocal search for the defect's structures."]}}